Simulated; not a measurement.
{"material": "amorphous Ti₅₁Al₂₅La₂₄ oxide", "family": "amorphous high-κ oxides", "design": {"base": "Ti", "second": "Al", "second_percent": 25, "third": "La", "third_percent": 24, "fourth": null, "fourth_percent": 0, "nitrogen": 0}, "nominal_atomic_percent": {"Al": 9.07, "La": 8.71, "O": 63.7, "Ti": 18.51}, "method": "One cell of this glass, which learned potentials quenched from the melt and DFT then relaxed. One cell's values scatter about the glass's. Springs kept the hot anions from pairing. So fast a quench leaves more disorder than a real glass has, and the composition may really crystallise or unmix. VASP then calculated the cells in r²SCAN+rVV10 at one k-point, without spin. A cell counts as relaxed if no force is over 0.15 eV/Å. A learned potential proposes how the ions follow a strain or a field, and directions in which it slides are pinned. That can leave one cell's modulus a fifth too high. The moduli are Voigt's averages, an upper bound. Neighbours are counted within 1.32 times the cation's usual distance to its three nearest anions, and their means are over the cations. The mean bond length averages each kind of bond's median. The formation energy is from the elements' crystals and molecules, whose runs had their own cutoff and k-meshes, with no correction. The electrons' responses are plain r²SCAN's. The spectrum is of independent electrons on a finer mesh, with the empty bands raised by HSE06's shift. Tauc's line is fitted where α is 30,000 to 200,000 per cm, and no gap is given where it ends well below the cells' lowest transitions. The index is at 633 nm, from ε∞ in a finite field, with that spectrum's dispersion.", "check_against_measurements": {"summary": "Against measurements on dense films and bulk glasses of oxides and oxynitrides, this method's mean error, and its root-mean-square error in a change, were: density 1% low and 5% (45 cases); Young's modulus 18% low and 21% (29 cases); index 1% high and 3% (34 cases); dielectric constant κ 3% low and 37% (76 cases); Tauc gap 13% low and 23% (31 cases, and 1 with no value). Over amorphous materials of all sorts, they were 1% high and 2% for 50 bond lengths, and 1% high and 13% for 53 coordination numbers. No formation energy or thermal conductivity was compared.", "properties": {"density": {"bar": "met", "least_change_taken_as_resolved": "12%"}, "Young's modulus": {"bar": "missed, with an error in a change of 21% (23% among films), against a bar of 11% and 64% for predicting no change", "least_change_taken_as_resolved": "26%"}, "refractive index": {"bar": "missed, with an error in a change of 4.1% among films, against a bar of 3.5% and 19% for predicting no change", "least_change_taken_as_resolved": "7%"}, "dielectric constant κ": {"bar": "missed, with an error in a change of 37% (45% among films), against a bar of 15% and 90% for predicting no change", "least_change_taken_as_resolved": "57%"}, "Tauc gap": {"bar": "missed, with an error in a change of 23%, against a bar of 9% and 39% for predicting no change", "least_change_taken_as_resolved": "26%"}, "mean bond length": {"bar": "missed, with an error in a change of 2.7% among films, against a bar of 2% and 22% for predicting no change", "least_change_taken_as_resolved": "4%"}, "mean coordination number": {"bar": "missed, with an error in a change of 13% (15% among films), against a bar of 10% and 69% for predicting no change", "least_change_taken_as_resolved": "17%"}}}, "atoms_in_the_cell": {"Al": 9, "La": 9, "O": 63, "Ti": 18}, "density_g_per_cm3": 4.469, "youngs_modulus_gpa": 116.854, "mean_coordination": 5.806, "mean_bond_length_angstrom": 2.1, "formation_energy_ev_per_atom": -3.425, "bulk_modulus_gpa": 107.395, "shear_modulus_gpa": 44.308, "failures": [], "structure_from_the_learned_potential": {"cubic_cell_side_angstrom": 10.781, "positions_angstrom": {"Al": [[7.108, 2.093, 0.95], [4.592, 6.985, 10.764], [0.269, 9.994, 6.837], [5.811, 8.73, 2.818], [9.339, 10.745, 0.972], [8.593, 3.214, 9.835], [8.169, 9.125, 8.134], [8.108, 6.443, 10.219], [10.258, 2.309, 7.532]], "La": [[3.175, 8.336, 8.23], [2.202, 4.587, 8.473], [3.372, 9.923, 4.776], [10.221, 7.927, 2.208], [0.778, 6.276, 5.173], [3.204, 10.488, 1.079], [1.925, 3.059, 3.134], [5.888, 4.943, 8.396], [7.426, 6.475, 5.257]], "O": [[6.402, 2.127, 2.531], [8.034, 0.542, 4.001], [7.839, 8.627, 6.485], [5.225, 0.769, 0.125], [4.054, 8.741, 2.605], [3.558, 6.527, 1.322], [4.673, 8.78, 10.396], [10.712, 5.797, 8.719], [8.684, 6.206, 1.071], [10.639, 0.69, 10.779], [0.545, 8.155, 6.643], [7.784, 0.54, 0.497], [4.179, 4.294, 6.811], [6.376, 7.063, 2.949], [6.759, 2.756, 10.082], [8.753, 8.221, 4.02], [10.429, 5.534, 3.169], [2.728, 5.42, 4.016], [4.905, 0.74, 5.619], [9.563, 9.13, 0.272], [4.245, 3.505, 9.491], [8.265, 4.917, 9.31], [0.434, 0.889, 7.597], [7.38, 0.382, 6.551], [9.428, 2.026, 5.846], [6.476, 2.595, 5.013], [8.563, 2.543, 8.118], [5.536, 4.541, 1.868], [6.345, 6.391, 10.695], [1.236, 0.999, 4.158], [7.742, 4.483, 6.673], [1.989, 2.27, 9.339], [4.131, 2.985, 4.178], [8.487, 7.55, 8.931], [0.418, 3.753, 1.18], [2.537, 6.254, 6.805], [5.838, 2.326, 7.576], [4.267, 0.537, 8.452], [1.515, 7.775, 3.423], [3.89, 6.295, 9.299], [5.505, 5.179, 4.62], [8.569, 3.17, 0.888], [9.534, 6.327, 6.573], [10.036, 10.27, 5.398], [2.155, 1.796, 1.252], [0.107, 3.902, 6.946], [5.491, 6.598, 6.801], [7.749, 4.689, 3.147], [0.981, 7.97, 9.302], [9.906, 9.528, 8.233], [6.286, 9.601, 4.267], [1.292, 9.104, 0.966], [4.571, 0.39, 3.063], [2.86, 2.103, 6.719], [10.023, 10.64, 2.573], [2.088, 10.362, 9.539], [2.123, 10.12, 6.835], [10.152, 2.766, 3.367], [4.821, 9.269, 6.819], [3.912, 7.57, 4.778], [10.386, 3.072, 9.451], [6.675, 9.166, 1.366], [6.825, 9.976, 8.877]], "Ti": [[6.113, 0.823, 3.957], [7.726, 2.236, 6.406], [10.395, 7.494, 8.103], [5.795, 3.753, 3.5], [5.146, 2.038, 9.362], [2.291, 0.898, 8.079], [3.132, 7.023, 3.018], [0.782, 2.29, 0.011], [6.227, 10.018, 10.662], [8.219, 9.685, 4.974], [0.507, 9.529, 10.22], [4.144, 5.992, 5.714], [5.639, 10.741, 7.233], [10.208, 0.942, 4.085], [4.439, 2.646, 6.006], [6.916, 5.762, 1.865], [9.404, 4.831, 7.606], [9.653, 4.122, 2.296]]}}, "structure_relaxed_by_dft": {"cubic_cell_side_angstrom": 10.77, "positions_angstrom": {"Al": [[7.086, 2.105, 0.948], [4.602, 6.972, 10.761], [0.265, 9.997, 6.82], [5.802, 8.704, 2.82], [9.319, 10.748, 0.975], [8.578, 3.2, 9.82], [8.158, 9.112, 8.123], [8.109, 6.432, 10.207], [10.235, 2.301, 7.559]], "La": [[3.172, 8.337, 8.255], [2.222, 4.571, 8.446], [3.364, 9.882, 4.767], [10.221, 7.945, 2.22], [0.778, 6.264, 5.18], [3.229, 10.477, 1.092], [1.915, 3.059, 3.113], [5.887, 4.928, 8.411], [7.428, 6.454, 5.238]], "O": [[6.389, 2.121, 2.532], [8.013, 0.552, 3.992], [7.814, 8.612, 6.481], [5.223, 0.771, 0.112], [4.05, 8.724, 2.597], [3.575, 6.511, 1.332], [4.676, 8.764, 10.389], [10.727, 5.801, 8.698], [8.693, 6.184, 1.065], [10.611, 0.705, 10.767], [0.549, 8.162, 6.639], [7.766, 0.553, 0.487], [4.172, 4.301, 6.798], [6.379, 7.045, 2.943], [6.737, 2.772, 10.071], [8.738, 8.207, 4.024], [10.412, 5.537, 3.178], [2.703, 5.404, 4.016], [4.881, 0.737, 5.622], [9.552, 9.135, 0.276], [4.227, 3.491, 9.471], [8.267, 4.908, 9.295], [0.434, 0.889, 7.59], [7.347, 0.382, 6.504], [9.418, 2.028, 5.851], [6.442, 2.596, 5.015], [8.528, 2.451, 8.143], [5.56, 4.521, 1.833], [6.35, 6.387, 10.685], [1.233, 1.012, 4.154], [7.761, 4.432, 6.668], [1.971, 2.267, 9.322], [4.11, 2.974, 4.166], [8.491, 7.549, 8.933], [0.418, 3.771, 1.167], [2.55, 6.273, 6.795], [5.831, 2.351, 7.566], [4.273, 0.517, 8.422], [1.513, 7.784, 3.46], [3.903, 6.28, 9.295], [5.49, 5.165, 4.601], [8.557, 3.171, 0.878], [9.517, 6.337, 6.571], [10.012, 10.268, 5.39], [2.14, 1.798, 1.232], [0.096, 3.897, 6.931], [5.514, 6.577, 6.796], [7.753, 4.68, 3.151], [0.966, 7.975, 9.315], [9.888, 9.525, 8.203], [6.274, 9.585, 4.263], [1.302, 9.112, 0.988], [4.564, 0.382, 3.062], [2.861, 2.117, 6.734], [10.001, 10.627, 2.578], [2.099, 10.355, 9.541], [2.116, 10.118, 6.828], [10.127, 2.761, 3.354], [4.8, 9.224, 6.788], [3.939, 7.543, 4.737], [10.368, 3.082, 9.413], [6.664, 9.169, 1.375], [6.817, 9.966, 8.856]], "Ti": [[6.106, 0.816, 3.97], [7.718, 2.258, 6.407], [10.393, 7.507, 8.094], [5.776, 3.738, 3.483], [5.141, 2.029, 9.339], [2.291, 0.9, 8.06], [3.119, 6.999, 3.026], [0.772, 2.3, 0.007], [6.231, 10.011, 10.652], [8.197, 9.673, 4.976], [0.516, 9.536, 10.232], [4.161, 5.992, 5.726], [5.629, 10.688, 7.211], [10.192, 0.954, 4.082], [4.443, 2.652, 5.997], [6.932, 5.744, 1.862], [9.417, 4.847, 7.6], [9.647, 4.136, 2.29]]}}, "run_times": ["melt and quench on the learned potential PET-MAD-S 1.6 (with VASP's single points, to correct its pressure), 6 runs (99 to 102 atoms): 5,971 to 8,299 s each on 4 vCPUs (AMD EPYC).", "r²SCAN+rVV10 relaxation in VASP, 6 runs (99 to 102 atoms): 316 to 7,504 s each on 16 vCPUs (AMD EPYC, Intel Xeon).", "r²SCAN response to a field in VASP, 4 runs (99 to 102 atoms): 1,108 to 1,602 s each on 16 vCPUs (AMD EPYC, Intel Xeon).", "r²SCAN+rVV10 force constants in VASP, 4 runs (99 to 102 atoms): 705 to 1,070 s each on 16 vCPUs (AMD EPYC, Intel Xeon).", "r²SCAN+rVV10 elastic constants in VASP, 6 runs (99 to 102 atoms): 972 to 2,674 s each on 16 vCPUs (AMD EPYC, Intel Xeon).", "HSE06 levels in VASP, 4 runs (99 to 102 atoms): 209 to 508 s each on 16 vCPUs (AMD EPYC, Intel Xeon).", "r²SCAN optical spectrum in VASP, 4 runs (99 to 102 atoms): 675 to 1,033 s each on 16 vCPUs (AMD EPYC, Intel Xeon)."]}